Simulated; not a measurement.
{"formula": "GeSe", "space_group": "P6_3mc", "property": "Pockels effect", "method": {"name": "r²SCAN perturbation theory for χ⁽²⁾, the Raman tensors and the Born charges, and r²SCAN+rVV10 finite displacements for the vibrations at Γ, in a clamped cell at 0 K and at low optical frequency", "program": "The DFT code, with our own scripts for combining those by Veithen, Gonze and Ghosez's formula", "known_error": "The error of these figures isn't known, since our tests against measurement counted no such run."}, "caution": "The crystal's structure or ground state is in some doubt; see the notes after the results.", "values": {"largest_r_pm_per_V": null, "largest_n3r_pm_per_V": null, "largest_n3r_over_the_permittivity_along_the_field_pm_per_V": null}, "structure": {"cell": {"a": 3.753, "c": 15.551}, "sites": [["Ge", "2a", 0, 0, 0], ["Ge", "2b", "1/3", "2/3", 0.1247], ["Se", "2b", "1/3", "2/3", 0.414], ["Se", "2b", "1/3", "2/3", 0.7108]], "relaxed_in": "r²SCAN+rVV10", "starting_structure": "a calculated one from the Open Quantum Materials Database"}, "ground_state": {"method": "r²SCAN+rVV10", "program": "dft", "energy_above_hull_meV_per_atom": 0, "magnetic_order": "none"}, "notes_on_the_results": {"notes": ["This run failed a check, so its figures are only in these notes, as calculated, and aren't given as values. In r²SCAN+rVV10 the gap is only 0.08 eV, under our limit of 0.3 eV, below which a response of third order may be far off. In r²SCAN+rVV10 the least direct gap is only 0.29 eV, under our limit of 0.7 eV, below which a response of third order depends strongly on the gap, and may not be converged. In r²SCAN+rVV10 the gap is only 0.08 eV, under our limit of 0.1 eV, below which the response to a field may not be converged.", "The electrons' response keeps r²SCAN's own gap, which is about 0.1 eV on its k-mesh, though a mesh can miss the band edges. The cell is clamped, as above its acoustic resonances, so the part that a piezoelectric strain adds is left out.", "r in pm/V, with its electrons' and its ions' parts in brackets, and x along a and z along c: r₃₃ = −4.33 (−4.59, +0.26), r₅₁ = −1.04 (−1.20, +0.16), r₁₃ = −0.58 (−0.51, −0.07), and symmetry gives the rest.", "The largest coefficient for any polarisation of the light and direction of the field is 4.33 pm/V, for light polarised along c and a field along c. The clamped permittivity along that field is 8.29.", "Of that coefficient, taken as positive, the electrons give +4.59 pm/V and the ions −0.26. The ions' largest parts come from the vibrations at 90 cm⁻¹ (−0.35 pm/V, with its kinetic energy 60% on Se and 40% on Ge) and 241 cm⁻¹ (+0.09 pm/V, with 52% on Ge and 48% on Se).", "The electrons' refractive index n at low frequency is 4.392 for light polarised across c and 2.868 along it. A field E changes the refractive index n by −n³rE/2.", "The product n³r reaches 105 pm/V, for light polarised at θ = 38° from z, at any φ, and a field at θ = 19° and at the light's φ. There n is 3.246 and r is 3.06 pm/V, of which the electrons give +3.24 pm/V and the ions −0.18. The ions' largest parts come from the vibrations at 165 cm⁻¹ (−0.42 pm/V, with its kinetic energy 59% on Se and 41% on Ge) and 168 cm⁻¹ (+0.35 pm/V, with 52% on Ge and 48% on Se).", "The ratio of n³r to the clamped permittivity along the field reaches 12.3 pm/V, for about the same light and field as r.", "The remaining notes are on the crystal's structure and ground state.", "In r²SCAN+rVV10, a gap as narrow as this crystal's is often half the real one, or less."]}, "run_times": {"this_property": ["r²SCAN DFPT Raman tensors and χ⁽²⁾ with their ground state (8 atoms, 72 k-points, 432-point k-mesh for the density and further k-points of its own for the field's response): 44 min on 16 vCPUs (Intel Xeon).", "r²SCAN+rVV10 finite-difference Γ-point phonons with their ground state (8 atoms, 300 k-points): 47 s on 16 vCPUs (AMD EPYC).", "r²SCAN DFPT permittivity and Born charges with their ground state (8 atoms, 300 k-points, further k-points of its own for the field's response): 61 s on 16 vCPUs (AMD EPYC).", "Together these used 12 vCPU-hours."]}}